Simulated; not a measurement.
{"formula": "KAgAu2F8", "space_group": "I-4", "property": "spin–orbit splittings at the band edges", "method": {"name": "r²SCAN with spin–orbit coupling", "program": "dft", "known_error": "In our tests on 11 semiconductors with no atom heavier than tellurium, r²SCAN's split-off energies were typically 5% under the measured ones (in Carrier and Wei, arXiv:cond-mat/0403409), while its gaps are usually too narrow, and its spin splittings have had only one test against measurement (Sakano et al., arXiv:1205.3005)."}, "notes": ["The bands, and so the gap, were made self-consistent with spin–orbit coupling, with no atom moved.", "Coordinates of k are in the reciprocal axes of the conventional cell.", "The remaining notes are on the crystal's structure and ground state.", "r²SCAN puts Cu's and Ag's filled d levels too high, so such a compound's gap is typically 1 to 2 eV too narrow, and can close."], "structure": {"cell": {"a": 5.945, "c": 10.243}, "sites": [["K", "2a", 0, 0, 0], ["Ag", "2c", 0, 0.5, 0.25], ["Au", "2b", 0, 0, 0.5], ["Au", "2d", 0, 0.5, 0.75], ["F", "8g", 0.0972, 0.3094, 0.4927], ["F", "8g", 0.1529, 0.7915, 0.756]], "relaxed_in": "r²SCAN", "starting_structure": "a calculated one from the Alexandria database"}, "values": {"r²SCAN_gap_without_the_coupling_eV": 1.76, "r²SCAN_gap_with_the_coupling_eV": 1.75, "valence_top_at": "near k = (0.5, 0, 0)", "conduction_bottom_at": "zone-boundary point k = (0.5, 0.5, 0.5)", "valence_spin_splitting_meV": 7, "conduction_spin_splitting_meV": 7}, "ground_state": {"method": "r²SCAN", "program": "dft", "energy_above_hull_meV_per_atom": 47, "magnetic_order": "none"}, "notes_on_the_results": {"notes": ["Without the coupling, neither edge is a threefold level that lies clear of the other bands, so no split-off energy is given.", "Spins at the valence edge: the band's two branches lie 7.1 meV apart. The edge is a valley away from the k-points at which time reversal makes them meet, so it has no linear coefficient. Of such points the band comes nearest to the edge at the zone-boundary point k = (0.5, 0, 0.5), 2.4 meV lower, near which its branches part by 2αk, with α of 0.08 eV Å roughly along [3 −1 0], under 0.05 roughly along [1 3 −2], and next to nothing at right angles to both.", "Spins at the conduction edge: the band's two branches lie 6.8 meV apart. The edge is a valley away from the k-points at which time reversal makes them meet, so it has no linear coefficient."]}, "run_times": {"this_property": ["r²SCAN+SOC single point with band energies (12 atoms, 4×4×4 k-mesh, with a search for the band edges over many further k-points): 20 s on 16 vCPUs (Intel Xeon)."]}}